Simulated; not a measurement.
{"formula": "MoPt6Au", "space_group": "P4/mmm", "property": "electric field gradients and quadrupole couplings", "method": {"name": "r²SCAN", "program": "dft", "known_error": "These runs use the DFT code's usual PAW data, as the ground state did."}, "notes": ["The gradients are for atoms at rest. Vzz is the tensor's principal value of largest size. A coupling is the size of eQVzz/h, for the isotope's tabulated quadrupole moment Q (Stone, IAEA, INDC(NDS)-0833, 2021). A site's number counts its element's sites in the structure's order.", "Spin–orbit coupling is left out, which can move the gradients at and beside Pt and Au. In our tests it moved some heavy elements' by next to nothing, and Bi's in Bi₂Se₃ by over half.", "The gradients are those of the magnetic state, whose order, uneven filling of the orbitals or slight distortion can give a site a gradient or an asymmetry that the structure's symmetry forbids. Where it makes a site's atoms differ, the largest is given. An NQR line leaves out the hyperfine field of that order, which would split it."], "caution": "Some of these results are doubtful; see the notes after them.", "structure": {"cell": {"a": 3.959, "c": 7.916}, "sites": [["Mo", "1a", 0, 0, 0], ["Pt", "1c", 0.5, 0.5, 0], ["Pt", "1d", 0.5, 0.5, 0.5], ["Pt", "4i", 0, 0.5, 0.2383], ["Au", "1b", 0, 0, 0.5]], "relaxed_in": "r²SCAN", "starting_structure": "a calculated one from the Alexandria database"}, "values": {"sites": {"Mo": {"Vzz_1e21_V_per_m2": null}, "Pt1": {"Vzz_1e21_V_per_m2": -6.2, "asymmetry": 0.0}, "Pt2": {"Vzz_1e21_V_per_m2": 4.1, "asymmetry": 0.0}, "Pt3": {"Vzz_1e21_V_per_m2": -5.76, "asymmetry": 0.59}, "Au": {"Vzz_1e21_V_per_m2": 7.29, "asymmetry": 0.0, "Vzz_axis": "along c", "isotope": "197Au", "quadrupole_coupling_size_MHz": 96.4, "highest_NQR_line_MHz": 48.2}}}, "ground_state": {"method": "r²SCAN", "program": "dft", "energy_above_hull_meV_per_atom": 27, "magnetic_order": "antiferromagnetic", "kind_of_order_is_decided_in_this_method": false}, "notes_on_the_results": {"notes": ["In 10²¹ V/m², Vzz comes out as +0.26 (asymmetry 0.00) at Mo. That isn't given as a value, since it changes much with the k-points.", "By Löwdin's projections in the DFT code, Au's d orbitals hold 9.68 electrons, and dxy + dx²−y² − (dxz + dyz)/2 − dz² is 0.00, with z along the axis of Vzz. These counts move charge from anions to cations, so they compare only between sites with like neighbours, and to about 0.03 electron. A positive imbalance makes Vzz more positive, but uneven p orbitals, which aren't counted, often outweigh it.", "The gradient at Pt1, Pt2 and Pt3 is what is left of large parts that cancel.", "The gradient at Au is less sure than the known error says. Those of linear gold(I) were 11 to 38% too small, and those of square-planar gold(III) up to 1.9 mm/s off, most of all where the measured one is near zero.", "At Pt1, Pt2 and Pt3, a coarser mesh of k-points may change the gradient by up to a quarter, or by 0.04 × 10²¹ V/m² where it is small.", "We haven't compared a gradient at Pt1, Pt2 and Pt3 with measurement, so the known error doesn't cover it.", "The remaining notes are on the crystal's structure and ground state.", "The magnetic order is undecided, since the lowest states are too close to rank with confidence. DFT often gives a metal weak moments that the real one lacks, so this one's may not be real."]}, "run_times": {"this_property": ["r²SCAN single point with electric field gradients (16 atoms, 768 k-points, spin-polarised): 70 s on 16 vCPUs (Intel Xeon).", "r²SCAN single point with electric field gradients on a coarser k-mesh as a check (16 atoms, 392 k-points, spin-polarised): 4.1 min on 4 vCPUs (Intel Xeon).", "r²SCAN single point (16 atoms, 392 k-points, spin-polarised): 53 s on 16 vCPUs (AMD EPYC).", "Together these used 49 vCPU-minutes."]}}